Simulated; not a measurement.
{"formula": "Rb2WI2Cl4", "space_group": "I4/mmm", "property": "refractive index and optical absorption", "method": {"name": "r²SCAN+U+rVV10 by independent particles, moved to HSE06's gap, without excitons, local fields, phonons or spin–orbit coupling", "program": "dft", "known_error": "We have no test on magnets, and in our tests on 54 other crystals with direct gaps over 1.2 eV, it missed the refractive index measured below the gap by 3% on average."}, "notes": ["In a magnet one shift for all transitions is crude, and those within an ion's own shell, which colour many such crystals, are missing. If p, d or f levels of W and I form a band edge, spin–orbit coupling mixes them, which can brighten a weak or forbidden transition, though not one that parity forbids.", "Spin–orbit coupling, which is left out, may change the gap and this spectrum.", "The onsets share the error of HSE06's gap. In our one test on a magnet of a 4d or 5d metal HSE06's gap was about 2 eV wider than the measured one, and in 44 magnetic insulators of 3d metals it missed by 0.7 eV on average.", "The remaining notes are on the crystal's structure and ground state.", "The magnetic orders were compared without spin–orbit coupling, which is strong on W, and can change which is lowest.", "r²SCAN+U+rVV10 can choose the wrong magnetic order, or give one to a crystal that really has none."], "caution": "Some of these results are doubtful; see the notes after them.", "structure": {"cell": {"a": 7.385, "c": 10.744}, "sites": [["Rb", "4d", 0, 0.5, 0.25], ["W", "2a", 0, 0, 0], ["I", "4e", 0, 0, 0.2604], ["Cl", "8h", 0.2282, 0.2282, 0]], "relaxed_in": "r²SCAN+U+rVV10 (U = 3 eV on W)", "starting_structure": "a calculated one from the Alexandria database"}, "values": {"refractive_index_at_long_wavelengths": 1.98, "electronic_permittivity": 3.91, "refractive_index_at_589_nm": 2.09, "refractive_index_at_589_nm_by_polarisation": {"across c": 2.04, "along c": 2.17}, "birefringence_at_long_wavelengths": 0.099, "birefringence_at_589_nm": 0.124, "abbe_number": null, "onset_of_direct_absorption_at_1_per_μm_eV": 3.28, "onset_above_band_gap_eV": 1.88, "onset_of_direct_absorption_at_10_per_μm_eV": 3.35, "direct_absorption_at_589_nm_per_μm": 0.15, "efficiency_of_an_ideal_solar_cell_0.5_μm_thick_by_direct_absorption_percent": 3.7}, "ground_state": {"method": "r²SCAN+U+rVV10", "program": "dft", "energy_above_hull_meV_per_atom": 17, "magnetic_order": "antiferromagnetic"}, "notes_on_the_results": {"notes": ["Every transition is moved down by 0.14 eV, which makes the least direct gap 1.40 eV, as in HSE06. That is also its band gap.", "The transition across r²SCAN+U+rVV10's least direct gap is forbidden or nearly so: its Kane energy 2|p|²/m is under 0.01 eV. The first transition at that point whose mean Kane energy is 1 eV or more lies 1.92 eV higher.", "Direct absorption that is under 1 per μm, but can still matter in a thick piece, begins at the least direct gap of 1.40 eV.", "The polarisations' onsets lie close together: their spread, from where one reaches 1 per μm to where all do, is 0.07 eV.", "Up to 8 eV, the mean ε₂, smoothed by 0.1 eV, has peaks of 2.6 at 3.5 eV, 4.2 at 4.5 eV and 2.2 at 5.5 eV.", "Light of 589 nm lies above the direct gap, so the index there is the real part of a complex one, which we haven't tested and which can change fast with the wavelength. The mean index rises by 0.0918 from 656 to 486 nm, for an Abbe number of 11.8, which doesn't count, since the crystal absorbs at or near those wavelengths.", "Sunlight (AM1.5G) offers 32.8 mA/cm² above the band gap of 1.40 eV, of which a film 500 nm thick on a mirror, with no reflection at its front, absorbs 3.9. With only the radiative loss of a perfect absorber with that gap, a film's efficiency would be 3.7%.", "The remaining notes are on the crystal's structure and ground state.", "The gap in r²SCAN+U+rVV10 may be too narrow, but a U on Mo or W can also open a gap in a crystal that is really a metal."]}, "run_times": {"this_property": ["HSE06 single point with band energies (18 atoms, 18 k-points, bands at 4 k-points, spin-polarised): 52 s on 16 vCPUs (Intel Xeon).", "HSE06 single point with band energies (18 atoms, 18 k-points, bands at 4 k-points, spin-polarised): 49 s on 32 vCPUs (Intel Xeon).", "PBEsol+U single point, 2 runs (18 atoms, 4 k-points, spin-polarised): 11 to 12 s each on 4 vCPUs (Intel Xeon).", "PBEsol+U search for the lowest filling of the orbitals (18 atoms, 4 k-points, spin-polarised, light settings): 71 s on 4 vCPUs (Intel Xeon).", "r²SCAN+U+rVV10 single point with independent-particle optics (18 atoms, 64 k-points, 205 bands, k·p interpolation between the k-points, spin-polarised): 2.3 min on 16 vCPUs (Intel Xeon).", "r²SCAN+U+rVV10 single point with independent-particle optics (18 atoms, 64 k-points, 1 k-point for the optics, 46 empty bands, spin-polarised): 47 s on 16 vCPUs (Intel Xeon).", "Together these used 96 vCPU-minutes."]}}